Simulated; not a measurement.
{"formula": "SrCa5Zn4", "space_group": "P4/mmm", "property": "relaxed structure and formation energy", "method": {"name": "r²SCAN", "program": "dft", "known_error": "On alloys and other crystals with few anions or none in our tests, it missed measured formation enthalpies by 0.05 eV per atom and volumes by 1.5% on average. Its competing phases and elements may have used any of our builds. Put on one zero, their energies agreed within 0.13 meV per atom in nine of ten, but about one magnetic run in fifty ended in another state."}, "notes": ["A learned potential took the relaxation's first steps, and DFT finished it. No distortion of lower symmetry was looked for, except any that an order of spins or orbitals brings, so the crystal may be unstable against one.", "The hull is built from a list of measured and predicted phases of these elements, in the same method. Most of those were relaxed by a learned potential and then loosely by DFT, which in a few left the potential's cell as it was.", "The states at the Fermi level are averaged over about 0.1 eV.", "A label such as Ca1 counts that element's sites, in the structure's order.", "The formation energy is relative to fcc Sr (ferromagnetic in r²SCAN, unlike the real metal; the moments lower that metal by about 8 meV per Sr atom), fcc Ca and hcp Zn.", "Our list of phases has no other structure of this formula, so none was compared."], "values": {"formation_energy_eV_per_atom": -0.174, "energy_above_hull_meV_per_atom": 30, "cohesive_energy_eV_per_atom": 1.98, "band_gap_eV": 0.0, "states_at_fermi_level_per_eV_per_atom": 0.75, "unenhanced_sommerfeld_coefficient_mJ_per_K2_per_mol_of_atoms": 1.76, "density_g_per_cm3": 3.16, "volume_Å3_per_atom": 28.84, "magnetic_order": "none", "dimensions_of_bonding": 3, "is_polar": false, "nearest_neighbours_Å": {"Ca–Zn": 3.15, "Sr–Sr": 3.71}, "neighbours": {"Sr": "4 Sr at 3.71 Å and 8 Ca at 4.20 Å [distorted cuboctahedron]", "Ca1": "8 Zn at 3.18 Å and 6 Ca (2 at 3.60 and 4 at 3.71 Å)", "Ca2": "4 Zn at 3.15 Å, 5 Ca (1 at 3.58 and 4 at 3.71 Å) and 4 Sr at 4.20 Å", "Ca3": "8 Zn (4 at 3.19 and 4 at 3.20 Å) and 6 Ca (1 at 3.58, 1 at 3.60 and 4 at 3.71 Å)", "Zn1": "8 Ca (4 at 3.15 and 4 at 3.20 Å)", "Zn2": "8 Ca (4 at 3.18 and 4 at 3.19 Å)"}, "shortest_distances_of_other_pairs_Å": {"Zn–Zn": 3.59}, "lowest_mixture_of_other_formulas": [{"formula": "CaZn", "space_group": "Pnma", "share_of_atoms": 0.65, "formation_energy_eV_per_atom": -0.252, "structure_is_by_analogy": true}, {"formula": "Ca5Zn3", "space_group": "I4/mcm", "share_of_atoms": 0.2, "formation_energy_eV_per_atom": -0.191, "structure_is_from": "the Materials Project"}, {"formula": "Sr2Ca", "space_group": "P-3m1", "share_of_atoms": 0.15, "formation_energy_eV_per_atom": -0.01, "structure_is_from": "our own calculations"}], "energy_above_that_mixture_meV_per_atom": 30}, "structure": {"cell": {"a": 3.715, "c": 20.902}, "sites": [["Sr", "1a", 0, 0, 0], ["Ca", "1d", 0.5, 0.5, 0.5], ["Ca", "2h", 0.5, 0.5, 0.1567], ["Ca", "2h", 0.5, 0.5, 0.3278], ["Zn", "2g", 0, 0, 0.2403], ["Zn", "2g", 0, 0, 0.4141]], "relaxed_in": "r²SCAN", "before_relaxation": {"source": "a calculated one from the Alexandria database", "space_group": "P4/mmm", "cell": {"a": 3.742, "c": 20.767}, "sites": [["Sr", "1a", 0, 0, 0], ["Ca", "1d", 0.5, 0.5, 0.5], ["Ca", "2h", 0.5, 0.5, 0.1534], ["Ca", "2h", 0.5, 0.5, 0.3267], ["Zn", "2g", 0, 0, 0.2375], ["Zn", "2g", 0, 0, 0.4139]]}}, "notes_on_the_results": {"notes": ["The relaxed crystal is itself among the listed phases, one from Alexandria.", "No lower state came from starting with parallel spins. The relaxation ended with a net 0.21 μB in its cell of 10 atoms, which counts as only a trace, so the final run had no spin."]}, "run_times": {"relaxation_and_ground_state": ["The learned potential PET-MAD, first guess at the structure, which DFT may not use (10 atoms): 13 s on 4 vCPUs (AMD EPYC).", "r²SCAN single point, 4 runs (10 atoms): from 12 s (128 k-points, light settings) to 34 s (128 k-points, spin-polarised, light settings) on 4 vCPUs (AMD EPYC), summing to 88 s.", "r²SCAN relaxation, 3 runs (10 atoms): from 11 s (507 k-points, 3 steps) to 36 s (128 k-points, spin-polarised, 5 steps) on 16 vCPUs (AMD EPYC), summing to 77 s.", "r²SCAN single point with band energies (10 atoms, 162 k-points, bands at 100 k-points): 15 s on 16 vCPUs (AMD EPYC).", "Together these used 31 vCPU-minutes."]}}